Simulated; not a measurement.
{"formula": "Cs3Bi2Br9", "space_group": "P-3m1", "property": "relaxed structure and ground state", "method": {"name": "LDA", "program": "dft", "in_general": "The crystal is relaxed with density functional theory in a plane-wave PAW code, using LDA, the local density approximation, with spin. DFT starts from a learned potential's guess (PET-MAD or PET-OMat) where that lies near the starting structure, and from the starting structure too where the guess goes far. A few collinear magnetic orders are tried wherever a moment survives, and the relaxation keeps the starting symmetry unless such an order lowers it. All this is at 0 K, for perfectly ordered crystals, without zero-point energy, spin–orbit coupling, a Hubbard U or long-range dispersion forces.", "caveats": ["Spin–orbit coupling, which is left out, may narrow this gap. In our tests on 266 insulators with bismuth, pooled over methods from PBE and r²SCAN to hybrids and G₀W₀, it took 0.45 eV off the gap in the median, and up to 1.7.", "Its PAW files were made for PBE, and in tests two programs' LDA formation energies typically differed by 0.01 eV per atom, and by 0.02 in oxides."]}, "structure": {"cell": {"a": 7.688, "c": 9.591}, "sites": [["Cs", "1a", 0, 0, 0], ["Cs", "2d", "1/3", "2/3", 0.3381], ["Bi", "2d", "1/3", "2/3", 0.8044], ["Br", "3e", 0.5, 0, 0], ["Br", "6i", 0.16, 0.84, 0.6559]], "relaxed_in": "LDA", "starting_structure": "a measured one from the Crystallography Open Database", "before_relaxation": {"space_group": "P-3m1", "cell": {"a": 7.972, "c": 9.867}, "sites": [["Cs", "1a", 0, 0, 0], ["Cs", "2d", "1/3", "2/3", 0.3331], ["Bi", "2d", "1/3", "2/3", 0.8082], ["Br", "3e", 0.5, 0, 0], ["Br", "6i", 0.1676, 0.8324, 0.6606]]}}, "values": {"volume_Å3_per_atom": 35.06, "density_g_per_cm3": 5.2, "formation_energy_eV_per_atom": -1.24, "band_gap_eV": 2.17, "least_direct_gap_eV": 2.23, "magnetic_order": "none"}, "measured": ["Measured at an unlisted temperature: a = 7.972 Å and c = 9.867 Å (Lazarini, Acta Crystallographica B 33, 2961, 1977; COD 2106376). The relaxed volume is 9.6% smaller. In the measured cell, the relaxed fractional coordinates put every atom within 0.12 Å of its measured place."], "notes_on_the_results": {"notes": ["Relaxed Cs₃Bi₂Br₉: space group P-3m1, 14 atoms in the primitive cell, 35.06 Å³ per atom, 5.20 g/cm³", "Neighbours: Cs1 has 12 Br (6 at 3.84 and 6 at 3.93 Å) [CsBr₁₂ cuboctahedron]. Cs2 has 12 Br (3 at 3.82, 6 at 3.85 and 3 at 3.93 Å) [CsBr₁₂ cuboctahedron]. Bi has 6 Br (3 at 2.71 and 3 at 2.91 Å) [BiBr₆ octahedron, angles 83 to 95°]. Br1 has 2 Bi at 2.91 Å (180° apart) and 4 Cs (2 at 3.84 and 2 at 3.93 Å). Br2 has 1 Bi at 2.71 Å and 4 Cs (1 at 3.82, 2 at 3.85 and 1 at 3.93 Å).", "Formation energy: −1.240 eV per atom, from bcc Cs (space group Im-3m), rhombohedral Bi (space group R-3m) and solid Br₂ (space group Cmce).", "Magnetism: no moments survive from a start with parallel spins.", "Band gap (LDA): 2.17 eV, indirect, from a point near k = (0.13, 0.13, 0) to Γ. At their nearest, the two edges' k-points lie 0.21 Å⁻¹ apart. The least direct gap is 2.23 eV, at Γ. Spin–orbit coupling, which is left out, may narrow this gap. In our tests on 266 insulators with bismuth, pooled over methods from PBE and r²SCAN to hybrids and G₀W₀, it took 0.45 eV off the gap in the median, and up to 1.7. Here k is in the reciprocal axes of the conventional cell."]}, "run_times": {"this_calculation": ["LDA single point (14 atoms, 18 k-points, spin-polarised): 9 s on 4 vCPUs (AMD EPYC).", "LDA relaxation (14 atoms, 18 k-points, 7 steps): 11 s on 4 vCPUs (AMD EPYC).", "LDA relaxation (14 atoms, 100 k-points, 2 steps): 6 s on 16 vCPUs (Intel Xeon).", "LDA single point with band energies, 2 runs (14 atoms, 18 k-points): 9 s (bands at 25 k-points) and 10 s (bands at 21 k-points) on 4 vCPUs (AMD EPYC).", "Together these used 4.2 vCPU-minutes."]}}